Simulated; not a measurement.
{"formula": "Ra2YCu2CoO7", "space_group": "Pmmm", "property": "effective masses", "method": {"name": "r²SCAN+U without spin–orbit coupling or phonons, as the bare bands' conductivity masses, averaged over each edge's carriers at 300 K", "program": "The DFT code and BoltzTraP2 26.3.1", "known_error": "We have no test on magnets, whose masses depend strongly on the functional and the U."}, "notes": ["A carrier's mass is the harmonic mean over directions.", "The distance to the next band is the least at one k-point, among the states within 0.1 eV of the edge.", "The moments are held in their order, which a real crystal may have lost at 300 K. Another order, even of nearly the same energy, can halve or double a heavy mass.", "Values are capped at 50 mₑ. A heavier mass is only rough, and the interpolation's noise can make it far too light.", "These masses can depend strongly on the U, and with the same U two codes differed by a quarter in one of our tests. Real carriers in such a crystal may hop as small polarons, which are left out.", "The remaining notes are on the crystal's structure and ground state.", "Nearly all the compounds of Ra from which the hull is built are copies of like elements' compounds, so a missing competing phase is likelier than usual.", "r²SCAN binds monovalent Cu in oxides too weakly against divalent Cu and the metal, by about 0.1 eV for each Cu atom in our test against measurement. So it makes Cu₂O unstable against CuO and Cu, though the real one is stable.", "r²SCAN+U can choose the wrong magnetic order, or give one to a crystal that really has none."], "caution": "Some of these results are doubtful; see the notes after them.", "structure": {"cell": {"a": 3.88, "b": 3.879, "c": 12.103}, "sites": [["Ra", "2q", 0, 0, 0.312], ["Y", "1a", 0, 0, 0], ["Cu", "2t", 0.5, 0.5, 0.1297], ["Co", "1h", 0.5, 0.5, 0.5], ["O", "1d", 0.5, 0, 0.5], ["O", "2r", 0, 0.5, 0.1178], ["O", "2s", 0.5, 0, 0.117], ["O", "2t", 0.5, 0.5, 0.3517]], "relaxed_in": "r²SCAN+U (U = 2.3 eV on Co)", "starting_structure": "a guess, made by putting other elements into another crystal's structure, with its cell estimated from like compounds, by learned potentials and a fit to DFT's volumes"}, "values": {"electron_mass_mₑ": 0.68, "electron_masses_by_direction_mₑ": {"along b": 0.27, "along a": 1.8, "along c": 8.4}, "electron_density_of_states_mass_mₑ": 2.1, "effective_density_of_conduction_states_at_300_K_per_cm3": 7.4e+19, "distance_to_the_next_conduction_band_of_its_spin_eV": 0.01, "hole_mass_mₑ": 0.59, "hole_masses_by_direction_mₑ": {"along b": 0.39, "along a": 0.39, "along c": "over 50"}, "hole_density_of_states_mass_mₑ": 2.9, "effective_density_of_valence_states_at_300_K_per_cm3": 1.2e+20, "distance_to_the_next_valence_band_of_its_spin_eV": 0.0}, "ground_state": {"method": "r²SCAN+U", "program": "dft", "energy_above_hull_meV_per_atom": 38, "magnetic_order": "antiferromagnetic"}, "notes_on_the_results": {"notes": ["Holes: 0.39 mₑ along b, 0.39 along a and 140 along c, with a harmonic mean of 0.59. Their density-of-states mass, with all bands and valleys, is 2.88 mₑ. At the edge's own wavevector, the next band of its spin lies 0.03 eV lower. Among the states within 0.1 eV of the edge, that vertical distance falls to zero.", "HSE06 puts a band edge in another valley, so the masses may differ from these.", "The gap of these bands, 0.34 eV, is well under HSE06's, 1.69, but HSE06 can overstate the gaps of such compounds, so either may be the nearer.", "The real crystal may be a metal, without these band edges.", "The magnetic cell is twice as large as the crystal's primitive cell. That folds the bands, so the next band can be the same one, brought from another wavevector.", "The remaining notes are on the crystal's structure and ground state.", "Two compounds that might be among its lowest competing phases, Ra₁₄Y₇Cu₂₀O₄₂ (structure by analogy, space group P1, with 83 atoms in its primitive cell) and Ra₈Co₇O₂₁ (structure by analogy, space group Fdd2, with 72 atoms in its primitive cell), went uncalculated, so the energy above the hull may be too low.", "The crystal has moments on Cu, which has no U, and in our tests on such compounds the gap in r²SCAN+U was typically a third of HSE06's."]}, "run_times": {"this_property": ["r²SCAN+U single point with band energies, 7 runs (26 atoms, 100 k-points, spin-polarised): from 59 s (bands at 1 k-point) to 7.3 min (bands at 320 k-points) on 16 vCPUs, summing to 30 min.", "BoltzTraP2, band interpolation and Boltzmann transport (26 atoms, 12 bands, 821 irreducible k-points): 22 s on 4 vCPUs (AMD EPYC).", "Together these used 8.0 vCPU-hours."]}}